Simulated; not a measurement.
{"series": "Fe in place of Ga at the dislocations of GaSb", "what_changes": "the dislocation", "about": "These values are gathered from the members' own records, and the series may have further members that aren't given here. A pair of members is compared in the methods that have both. The methods disagree on it if two put it in opposite orders, each by more than any stated margin, and it's otherwise too close to tell if one is within that margin. Signs are counted likewise. A percentage is null where the mean size is within the margin. Agreement between methods doesn't show that they're right.", "quantities": [{"quantity": "the binding energy at the best place found, with the Fermi level at mid-gap unless a note says otherwise, in eV (positive for attraction)", "methods_and_checks": ["Plane-wave PAW DFT, on periodic arrays of dislocations 1 to 4 nm apart. r²SCAN relaxed the structures, and the other methods are single points. This kind of calculation missed its small check against measurements. In Si, r²SCAN binds neutral O 44% and neutral B 90% more strongly than measured, and neutral Au 53% more weakly, though measurements average over sites. A weaker check of sites, mostly against images of nitride alloys, passed with 9 of 10: in eight cases in GaN, AlN and diamond (four from one experiment) r²SCAN puts the solute on the observed side of the core, as its size alone would, and in GaN it picks the dislocation that gathers more Al, but not the one that gathers more Mg. Binding energies in other hosts, and the charge levels, are unchecked."], "members": [{"member": "90° Shockley partial (Ga core; double period)", "note": "Its charge is −1 at the core and −1 in the perfect crystal. Its record lists doubts.", "r²SCAN": 0.09, "HSE06": 0.1, "dielectric-dependent r²SCAN hybrid": 0.1}, {"member": "90° Shockley partial (Sb core; double period)", "note": "Its charge is −1 at the core and −1 in the perfect crystal. In r²SCAN the clean cell would itself take up charge at that Fermi level, so the neutral line isn't the true reference there. Its record lists other doubts.", "r²SCAN": 0.6, "HSE06": 0.62, "dielectric-dependent r²SCAN hybrid": 0.62}, {"member": "30° Shockley partial (Ga core)", "note": "Its charge is −1 at the core and −1 in the perfect crystal. Its record lists doubts.", "r²SCAN": 0.14, "HSE06": 0.15, "dielectric-dependent r²SCAN hybrid": 0.15}, {"member": "30° Shockley partial (Sb core)", "note": "Its charge is −1 at the core and −1 in the perfect crystal. Its record lists doubts.", "r²SCAN": 0.44, "HSE06": 0.45, "dielectric-dependent r²SCAN hybrid": 0.46}], "agreement": {"margin": 0.03, "all methods": {"on_each_member's_sign": {"agree": 4, "disagree": 0}, "on_each_pair's_order": {"agree": 6, "disagree": 0}}, "HSE06 against r²SCAN": {"on_each_member's_sign": {"agree": 4, "disagree": 0}, "on_each_pair's_order": {"agree": 6, "disagree": 0}, "mean_difference": 0.0125, "mean_absolute_difference_as_percent_of_the_mean_size": 3.9, "mean_absolute_difference_in_changes_between_members_as_percent_of_their_mean_size": 1.6}, "dielectric-dependent r²SCAN hybrid against r²SCAN": {"on_each_member's_sign": {"agree": 4, "disagree": 0}, "on_each_pair's_order": {"agree": 6, "disagree": 0}, "mean_difference": 0.015, "mean_absolute_difference_as_percent_of_the_mean_size": 4.7, "mean_absolute_difference_in_changes_between_members_as_percent_of_their_mean_size": 2.2}}}]}